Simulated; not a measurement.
{"material": "amorphous Sb₂₉Ge₁₈S₃₁Te₂₂", "family": "selector and phase-change alloys", "design": {"base": "Sb", "second": "Te", "second_percent": 22, "third": "S", "third_percent": 31, "fourth": "Ge", "fourth_percent": 18}, "nominal_atomic_percent": {"Ge": 18.0, "S": 31.0, "Sb": 29.0, "Te": 22.0}, "method": "One cell of this glass, which learned potentials quenched from the melt and DFT then relaxed. One cell's values scatter about the glass's. The melts were cooled under a load, which was chosen to bring six trial glasses near their measured densities. So fast a quench leaves more disorder than a real glass has, and the composition may really crystallise or unmix. VASP then calculated the cells in r²SCAN+rVV10 at one k-point, without spin. A cell counts as relaxed if no force is over 0.15 eV/Å. A learned potential proposes how the ions follow a strain or a field, and directions in which it slides are pinned. That can leave one cell's modulus a fifth too high. The moduli are Voigt's averages, an upper bound. Neighbours are counted within 0.4 Å of the sum of their covalent radii but not across four-membered rings, and their means are over the atoms. The mean bond length averages each kind of bond's median. The formation energy is from the elements' crystals and molecules, whose runs had their own cutoff and k-meshes, with no correction. The electrons' responses are plain r²SCAN's. The spectrum is of independent electrons on a finer mesh, with the empty bands raised by HSE06's shift. Tauc's line is fitted where α is 100,000 to 400,000 per cm. The index is at 1550 nm, from that spectrum alone. The index leaves out the defects' absorption, below the Tauc gap or under 0.25 eV in r²SCAN. A nearly gapless cell's index can be a fifth from the others'.", "check_against_measurements": {"summary": "Against measurements on chalcogenide films and glasses, this method's mean error, and its root-mean-square error in a change, were: density 3% low and 4% (32 cases, and 1 with no value); Young's modulus 14% low and 20% (32 cases); index 7% high and 11% (18 cases); dielectric constant κ 4% high and 24% (8 cases, and 2 with no value); Tauc gap 22% low and 29% (27 cases). Over amorphous materials of all sorts, they were 1% high and 2% for 50 bond lengths, and 1% high and 13% for 53 coordination numbers. Between like materials the Tauc gap did no better than predicting no change. There were too few cases to judge dielectric constant κ. No formation energy or thermal conductivity was compared.", "properties": {"density": {"bar": "met", "least_change_taken_as_resolved": "10%"}, "Young's modulus": {"bar": "missed, with an error in a change of 20%, against a bar of 13% and 44% for predicting no change", "least_change_taken_as_resolved": "22%"}, "refractive index": {"bar": "missed, with an error in a change of 11%, against a bar of 3.5% and 22% for predicting no change", "least_change_taken_as_resolved": "13%"}, "mean bond length": {"bar": "missed, with an error in a change of 2.7% among films, against a bar of 2% and 22% for predicting no change", "least_change_taken_as_resolved": "4%"}, "mean coordination number": {"bar": "missed, with an error in a change of 13% (15% among films), against a bar of 10% and 69% for predicting no change", "least_change_taken_as_resolved": "17%"}}, "failed": {"Tauc gap, between like materials": "an error in a change of 29%, against a bar of 9% and 24% for predicting no change"}}, "atoms_in_the_cell": {"Ge": 18, "S": 32, "Sb": 30, "Te": 22}, "density_g_per_cm3": 4.738, "youngs_modulus_gpa": 23.043, "mean_coordination": 2.667, "mean_bond_length_angstrom": 2.594, "formation_energy_ev_per_atom": -0.09, "bulk_modulus_gpa": 15.935, "shear_modulus_gpa": 9.151, "failures": [], "structure_from_the_learned_potential": {"cubic_cell_side_angstrom": 14.407, "positions_angstrom": {"Ge": [[8.747, 11.287, 9.946], [4.69, 2.136, 2.719], [8.85, 2.831, 3.857], [10.408, 6.135, 4.483], [9.685, 11.155, 13.193], [7.554, 14.202, 11.125], [7.58, 8.499, 9.959], [12.341, 13.606, 11.522], [0.301, 12.574, 11.541], [8.276, 13.175, 13.269], [12.663, 8.718, 1.785], [1.917, 9.375, 8.398], [9.374, 5.844, 11.311], [10.57, 11.312, 1.98], [2.886, 1.133, 11.663], [11.525, 4.714, 11.304], [9.498, 3.317, 7.786], [0.401, 10.079, 11.58]], "S": [[2.322, 9.385, 10.631], [12.805, 13.619, 9.286], [8.44, 10.796, 1.673], [13.237, 8.744, 10.624], [6.524, 7.095, 6.388], [11.611, 11.34, 14.387], [0.905, 7.36, 7.958], [11.116, 11.665, 6.426], [6.257, 13.076, 14.241], [8.168, 1.916, 10.799], [8.883, 9.778, 8.395], [7.139, 3.63, 5.275], [10.795, 8.018, 0.229], [12.872, 0.457, 6.104], [5.158, 0.105, 3.567], [1.978, 4.207, 8.504], [1.748, 4.453, 4.608], [9.346, 0.143, 0.208], [3.575, 1.958, 6.123], [2.18, 5.479, 13.334], [9.45, 8.066, 11.425], [3.979, 9.095, 7.572], [0.36, 9.11, 13.566], [8.305, 13.333, 9.174], [11.397, 9.812, 3.366], [4.592, 11.218, 2.237], [7.098, 10.585, 11.233], [0.108, 9.478, 5.383], [9.824, 7.8, 5.858], [11.171, 2.257, 8.831], [10.679, 11.315, 11.161], [4.54, 5.266, 1.729]], "Sb": [[13.115, 7.975, 6.676], [2.636, 2.015, 1.006], [5.083, 13.392, 6.781], [4.079, 7.007, 6.133], [13.84, 13.736, 1.016], [3.108, 13.207, 2.729], [0.31, 11.21, 7.273], [6.146, 3.307, 10.859], [4.608, 5.665, 12.968], [14.129, 3.323, 13.896], [4.936, 13.672, 11.232], [11.141, 2.091, 11.832], [7.35, 1.879, 6.982], [4.209, 11.867, 9.093], [4.27, 3.893, 4.715], [7.715, 8.38, 4.691], [10.507, 5.55, 0.762], [2.202, 10.193, 0.44], [4.788, 7.741, 1.936], [0.328, 6.73, 10.395], [2.733, 12.365, 5.465], [7.419, 13.995, 1.881], [4.407, 10.204, 4.521], [2.075, 4.865, 1.32], [1.344, 2.931, 6.493], [12.213, 10.176, 8.381], [12.89, 12.643, 5.043], [4.336, 4.849, 8.203], [11.035, 14.294, 7.656], [8.559, 8.956, 14.082]], "Te": [[12.742, 5.254, 9.094], [4.548, 1.455, 9.379], [13.025, 5.839, 13.114], [6.757, 11.404, 5.555], [1.679, 13.252, 9.337], [7.016, 2.409, 1.603], [8.38, 5.95, 2.813], [4.808, 2.306, 13.182], [8.831, 0.355, 5.165], [0.536, 1.231, 2.844], [8.145, 4.946, 13.389], [4.848, 8.473, 13.605], [8.317, 5.391, 8.955], [11.238, 13.669, 2.913], [11.671, 2.304, 0.291], [2.065, 8.151, 2.466], [0.431, 11.425, 2.361], [11.07, 3.98, 5.758], [4.31, 6.693, 10.318], [14.02, 1.908, 11.444], [1.85, 13.271, 13.525], [12.62, 6.253, 3.098]]}}, "structure_relaxed_by_dft": {"cubic_cell_side_angstrom": 14.553, "positions_angstrom": {"Ge": [[8.806, 11.291, 10.117], [4.825, 2.172, 2.699], [9.07, 2.845, 3.902], [10.33, 6.373, 4.506], [9.718, 11.216, 13.394], [7.57, 14.242, 11.2], [7.524, 8.556, 10.219], [12.222, 13.658, 11.606], [0.101, 12.648, 11.678], [8.307, 13.272, 13.411], [12.775, 8.85, 1.711], [1.778, 9.451, 8.472], [9.486, 5.882, 11.465], [10.686, 11.416, 2.051], [3.028, 1.459, 11.772], [11.69, 4.842, 11.459], [9.688, 3.45, 7.839], [0.295, 10.154, 11.716]], "S": [[2.206, 9.482, 10.705], [12.796, 13.745, 9.401], [8.551, 10.879, 1.806], [13.301, 8.798, 10.755], [6.463, 7.204, 6.661], [11.677, 11.436, 0.012], [0.8, 7.437, 8.012], [11.176, 11.76, 6.533], [6.305, 13.241, 14.445], [8.268, 1.742, 10.625], [8.939, 9.714, 8.637], [7.373, 3.872, 5.252], [10.949, 8.071, 0.137], [12.862, 0.512, 6.182], [5.249, 0.142, 3.626], [2.002, 4.226, 8.456], [1.927, 4.441, 4.523], [9.467, 0.062, 0.186], [4.009, 2.228, 6.159], [2.307, 5.355, 13.259], [9.347, 8.081, 11.758], [3.854, 9.225, 7.652], [0.439, 9.155, 13.713], [8.346, 13.303, 9.277], [11.573, 9.899, 3.386], [4.872, 11.265, 2.403], [7.15, 10.681, 11.448], [14.538, 9.618, 5.448], [9.717, 8.059, 5.91], [11.304, 2.303, 8.915], [10.755, 11.356, 11.356], [4.659, 5.279, 1.489]], "Sb": [[13.19, 8.084, 6.771], [2.806, 1.99, 0.918], [4.964, 13.547, 6.975], [4.061, 7.077, 6.274], [14.11, 13.736, 0.994], [3.371, 13.254, 2.706], [0.284, 11.333, 7.32], [6.514, 3.389, 11.115], [4.716, 5.728, 12.894], [14.373, 3.315, 13.917], [4.883, 13.908, 11.299], [11.3, 2.189, 12.035], [7.43, 2.189, 7.052], [4.123, 11.996, 9.285], [4.47, 4.099, 4.573], [7.572, 8.485, 4.861], [10.708, 5.661, 0.92], [2.221, 10.277, 0.47], [4.901, 7.736, 1.872], [0.291, 6.799, 10.563], [2.751, 12.501, 5.443], [7.56, 14.158, 1.897], [4.512, 10.309, 4.683], [2.209, 4.853, 1.14], [1.649, 2.876, 6.419], [12.3, 10.353, 8.43], [12.899, 12.831, 5.143], [4.376, 4.914, 8.312], [11.044, 14.536, 7.785], [8.643, 9.003, 14.431]], "Te": [[12.87, 5.338, 9.2], [4.575, 1.552, 9.522], [13.324, 5.913, 13.185], [6.724, 11.458, 5.994], [1.609, 13.395, 9.537], [7.195, 2.437, 1.643], [8.395, 6.277, 2.65], [5.13, 2.246, 13.304], [8.776, 0.446, 5.314], [0.783, 1.113, 2.765], [8.239, 4.612, 13.326], [4.896, 8.491, 13.68], [8.545, 5.54, 9.039], [11.212, 13.784, 3.021], [11.962, 2.303, 0.299], [2.19, 8.171, 2.469], [0.48, 11.428, 2.44], [11.161, 4.147, 5.768], [4.147, 6.84, 10.308], [14.103, 1.953, 11.476], [1.732, 13.306, 13.65], [12.648, 6.282, 3.006]]}}, "run_times": ["melt and quench on a learned NEP in LAMMPS, and an anneal on PET-MAD-S 1.6, 6 runs (96 to 102 atoms): 700 to 1,169 s each on 4 vCPUs (AMD EPYC, Intel Xeon).", "r²SCAN+rVV10 relaxation in VASP, 6 runs (96 to 102 atoms): 509 to 1,140 s each on 16 vCPUs (AMD EPYC, Intel Xeon).", "r²SCAN response to a field in VASP, with no result, 2 runs: 82 to 11,116 s each on 16 vCPUs (AMD EPYC, Intel Xeon).", "r²SCAN+rVV10 elastic constants in VASP, 6 runs (96 to 102 atoms): 814 to 1,877 s each on 16 vCPUs (AMD EPYC).", "HSE06 levels in VASP, 4 runs (96 to 102 atoms): 146 to 293 s each on 16 vCPUs (AMD EPYC, Intel Xeon).", "r²SCAN optical spectrum in VASP, 4 runs (96 to 102 atoms): 396 to 796 s each on 16 vCPUs (AMD EPYC, Intel Xeon).", "r²SCAN response to a field in VASP, 2 runs (98 to 102 atoms): 2,841 to 3,384 s each on 16 vCPUs (AMD EPYC).", "r²SCAN+rVV10 force constants in VASP, 2 runs (98 to 102 atoms): 651 to 781 s each on 16 vCPUs (AMD EPYC)."]}